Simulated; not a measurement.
{"formula": "TbTmS2Br2", "space_group": "Pmm2", "property": "relaxed structure and formation energy", "method": {"name": "r²SCAN+rVV10", "program": "our DFT code", "known_error": "On layered crystals in our tests, it missed measured formation enthalpies by 0.08 eV per atom and volumes by 1.9% on average. Its competing phases and elements may have used any of our builds. Put on one zero, their energies agreed within 0.13 meV per atom in nine of ten, but about one magnetic run in fifty ended in another state."}, "notes": ["A learned potential took the relaxation's first steps, and DFT finished it. No distortion of lower symmetry was looked for, except any that an order of spins or orbitals brings, so the crystal may be unstable against one.", "The hull is built from a list of measured and predicted phases of these elements, in the same method. Most of those were relaxed by a learned potential and then loosely by DFT, which in a few left the potential's cell as it was.", "A label such as S1 counts that element's sites, in the structure's order.", "Our list of phases has no other structure of this formula, so none was compared.", "Tb and Tm are calculated as trivalent, with their 4f electrons held in the core, so those moments and levels are left out. Their PAW files are pslibrary's, regenerated with an added f projector that was set by agreement with VASP.", "Holding 4f in the core leaves false steps in formation energy from one lanthanide to the next. The energy above the hull mostly cancels these steps. A frozen 4f shell overstates the lanthanides' contraction. In our r²SCAN tests against measured cells, insulators' volumes were typically 2% too large with Pr or Nd and 1 to 2% too small with Dy to Tm, against 0.5% too large with Y, La or Lu. Tm's empty 4f level may really lie below the conduction band, and narrow the gap.", "The gap in r²SCAN+rVV10 is usually too narrow, unless a real 4f level lies inside it."], "caution": "Some of these results are doubtful; see the notes after them.", "structure": {"cell": {"a": 4.022, "b": 5.329, "c": 8.005}, "sites": [["Tb", "1a", 0, 0, 0], ["Tm", "1d", 0.5, 0.5, 0.2807], ["S", "1b", 0, 0.5, 0.0561], ["S", "1c", 0.5, 0, 0.2339], ["Br", "1b", 0, 0.5, 0.5183], ["Br", "1c", 0.5, 0, 0.7549]], "relaxed_in": "r²SCAN+rVV10", "before_relaxation": {"source": "a calculated one from the Open Quantum Materials Database", "space_group": "Pmm2", "cell": {"a": 4.046, "b": 5.34, "c": 9.078}, "sites": [["Tb", "1a", 0, 0, 0], ["Tm", "1d", 0.5, 0.5, 0.2531], ["S", "1b", 0, 0.5, 0.0547], ["S", "1c", 0.5, 0, 0.2062], ["Br", "1b", 0, 0.5, 0.4656], ["Br", "1c", 0.5, 0, 0.781]]}}, "values": {"formation_energy_eV_per_atom": -2.301, "energy_above_hull_meV_per_atom": 11, "band_gap_eV": 3.14, "gap_is_direct": true, "least_direct_gap_eV": 3.14, "density_g_per_cm3": 5.34, "volume_Å3_per_atom": 28.59, "magnetic_order_without_4f_moments": "none", "dimensions_of_bonding": 2, "is_polar": true, "nearest_neighbours_Å": {"Tm–S": 2.69, "Tb–S": 2.7, "Tm–Br": 2.77, "Tb–Br": 2.81}, "neighbours": {"Tb": "4 S (2 at 2.70 and 2 at 2.75 Å) and 2 Br at 2.81 Å [TbS₄Br₂ octahedron, angles 83 to 97°]", "Tm": "4 S (2 at 2.69 and 2 at 2.70 Å) and 2 Br at 2.77 Å [TmS₄Br₂ octahedron, angles 85 to 96°]", "S1": "2 Tm at 2.70 Å and 2 Tb at 2.70 Å", "S2": "2 Tm at 2.69 Å and 2 Tb at 2.75 Å", "Br1": "2 Tm at 2.77 Å (93° apart)", "Br2": "2 Tb at 2.81 Å (91° apart)"}, "lowest_mixture_of_other_formulas": [{"formula": "TbSBr", "space_group": "P2_1/c", "share_of_atoms": 0.5, "formation_energy_eV_per_atom": -2.317, "structure_is_from": "the Materials Project"}, {"formula": "TmSBr", "space_group": "Pmmn", "share_of_atoms": 0.5, "formation_energy_eV_per_atom": -2.306, "structure_is_by_analogy": true}], "energy_above_that_mixture_meV_per_atom": 11}, "notes_on_the_results": {"notes": ["The crystal's relaxation moved far from the starting structure.", "Through its 4 S and 2 Br, Tb shares edges with 2 Tb and 4 Tm, and corners with 2 Tb (Tb–S–Tb 161°). Through its 4 S and 2 Br, Tm shares edges with 4 Tb and 2 Tm, and corners with 2 Tm (Tm–S–Tm 164°).", "The strongest bonds, judged by their lengths, form layers, and the shortest contact between those is Br–Br at 3.84 Å.", "The formation energy is relative to hcp Tb (taken without spin, though weak 5d moments would lower that metal by about 20 meV per atom in r²SCAN with 4f frozen), hcp Tm (taken without spin, though weak 5d moments would lower that metal by about 25 meV per atom in r²SCAN with 4f frozen), orthorhombic S₈ and solid Br₂.", "No moments survive from a start with parallel spins.", "The band gap is direct, at Γ."]}, "run_times": {"relaxation_and_ground_state": ["The learned potential PET-OMat, first guess at the structure, which DFT may not use (6 atoms): 12 s on 4 vCPUs (AMD EPYC).", "Our DFT code, r²SCAN+rVV10 single point (6 atoms, 48 k-points, spin-polarised): 21 s on 4 vCPUs (Intel Xeon).", "Our DFT code, r²SCAN+rVV10 relaxation, 2 runs (6 atoms, 48 k-points): 17 s (8 steps) and 20 s (2 steps) on 4 vCPUs (Intel Xeon).", "Our DFT code, r²SCAN+rVV10 relaxation (6 atoms, 240 k-points, 3 steps): 15 s on 16 vCPUs (Intel Xeon).", "Our DFT code, r²SCAN+rVV10 single point with band energies, 2 runs (6 atoms, 48 k-points): 12 s (bands at 66 k-points) and 14 s (bands at 4 k-points) on 4 vCPUs (Intel Xeon).", "Together these used 10 vCPU-minutes."]}}